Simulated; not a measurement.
{"step": "Ni(Me-amd)2* → Ni(CH3NC(CH3)NCH2)(Me-amd)* + H*", "covered_by": "Al*, 20 in the cell, or 12.2 a nm²", "abbreviations": {"Me-amd": "N,N'-dimethylacetamidinate, C4H9N2"}, "face": "NiAl(110)", "about": "Part of a network of reactions for the thermal atomic layer deposition of NiAl on itself. The slab was cut from the crystal at rev-vdW-DF2's lattice (a = 2.881 Å), and is 6.2 Å thick, with its lowest 50% of atoms held and Al and Ni outermost. In rev-vdW-DF2 it had the lowest surface energy of 8 endings of 5 low-index faces that aren't polar, each in its smallest cell, at chemical potentials midway between those of the film's equilibria with its two neighbouring solids. In rev-vdW-DF2's tests of this slab with Cl, CO and an adatom, a finer k-mesh than the energies' moved an energy of adsorption by up to 0.02 eV (1.2%), a wider cell (where the site was the same) by 0.01 eV (1.1%), and more held layers by 0.04 eV (2.9%), where the percentages are of those energies' mean size.", "method": "Plane-wave PAW DFT in our DFT code. rev-vdW-DF2 made the structures and vibrations, from starts that learned potentials proposed, and r²SCAN+rVV10, optB88-vdW and RPBE are single points on those structures. optB88-vdW is close kin to rev-vdW-DF2, so their agreement shows little. RPBE has no dispersion, so it binds large fragments too weakly, to the slab and to each other. A star marks what is adsorbed. Energies are electronic, with no zero-point energy unless they say so. PET-MAD ran with D3 dispersion. The slab is Al56Ni56, with its lowest 56 atoms held, in a cell of 1.64 nm² by 27.5 Å, with a dipole correction. Its k-mesh is 2×2 shifted for structures and 3×3 for energies, which are extrapolated from a Gaussian smearing of 0.2 eV. Each energy had a search for lower electronic states. rev-vdW-DF2's also tested for a magnet, and the other methods have spin only where it found one. In a bond or a structure the slab's atoms are marked (s) and the layer's (l), and z is from the slab's highest atom under the layer alone. Atoms count as bonded within 1.22 times the sum of their covalent radii plus 0.1 Å, and hollows of different stacking aren't told apart. Wavenumbers are with the slab held still, so by the reduced mass the stretch of a bond to one of its atoms is too low, by up to about half where that atom is much the lighter. The layer is held still too, so the stretch of a heavy atom's bond to one of its light atoms can be several times too low. The layer serves as the surface. Its atoms stay near their places in the lowest arrangement found in which all touch the slab, and none of the slab's moves by over about 1.8 Å. Each energy is taken against that layer alone. Whatever the equation names is added to the whole layer. Whether such a layer would form, or last at a process's temperature, isn't tested here. Each reactant and product is at its lowest found, in a cell of its own with the whole layer.", "the_layer_alone_in_rev-vdW-DF2": {"copies_by_their_bonds": {"Al to 1 Al and 2 Ni": 10, "Al to 2 Al and 1 Ni": 6, "Al to 2 Al and 2 Ni": 4}, "contacts_of_bonding_length_between_copies": {"Al–Al": 47}}, "search": "The learned potential PET-MAD began 18 scans and 40 guesses with the bonds half made, and refined the lowest. DFT tried 3 of its lowest paths, and a lower one may exist. Moves between sites are taken to be faster than the step.", "known_errors": ["Against 15 barriers of small molecules on Ru, Rh, Ir and NiAl, derived from measurements (three are those of functionals that match molecular beams, one of them RPBE), the mean absolute error was 0.41 eV (46% of the mean size) in rev-vdW-DF2, 0.50 (55%) in r²SCAN+rVV10, 0.35 (39%) in optB88-vdW and 0.16 (18%) in RPBE. On average rev-vdW-DF2 put the 7 from the gas 0.56 eV (77%) too low, the 5 splittings on the surface 0.29 eV (31%) too low and the 3 recombinations 0.28 eV (22%) too high. In rev-vdW-DF2, 29 differences between them of over 0.2 eV (0.87 on average) were 58% off, and 86% had the right sign. So rev-vdW-DF2 missed our pass mark (0.2 eV and 25%, with differences under 50% off and 85% right in sign). RPBE met it. Trends between faces are barely tested. No measured case had a halogen, a precursor or a large ligand, or was on Mo or a silicide.", "In all 26 whole reactions that were checked against tabulated enthalpies (of metal halides, carbonyls and RuO₄), all four methods put the way from the gaseous precursor to the film too far uphill, by a mean 1.6 to 1.9 eV a molecule (47% to 57% of the mean size). Their spread doesn't show this error, and how it's shared among the steps is unknown.", "That check is of clean faces. Among spectators only two values were checked, water's binding among O on Ru and CO's barrier to burning among O on Rh (with 0.44 of a layer, against the measured 0.5), and the mean absolute error was 0.18 eV (20% of the mean size) in rev-vdW-DF2, 0.33 (37%) in r²SCAN+rVV10, 0.18 (21%) in optB88-vdW and 0.27 (30%) in RPBE. These are too few for a pass.", "A lower arrangement may exist. A fragment that is no step's reactant has seldom had such a start.", "Of 161 random states and tops on covered faces, a search twice as long from another seed found one lower by over 0.1 eV for 29 (18%), by 1.12 eV at most, and only a higher one for 25. It found one for 1 of the 2 that had none.", "In 14 random cases with no spin in the narrower cells, VASP's r²SCAN+rVV10 gave the saddles' heights over their two ends within 0.008 eV of this program's on average (1.0% of their mean size), and 0.04 eV at worst."], "outcome": "The top is a saddle that was converged on DFT's forces, with a negative curvature along its mode. DFT relaxations from its two sides gave the structures before and after it. Those could stop at 0.05 eV/Å, so either may be a shelf and no true minimum.", "top_above_the_reactants_eV": {"covered": {"rev-vdW-DF2": 1.74, "r²SCAN+rVV10": 1.8, "optB88-vdW": 1.79, "RPBE": 1.71, "range": "0.09 eV, 5% of their mean size (0.06 eV without RPBE)"}, "clean": {"rev-vdW-DF2": 1.11, "r²SCAN+rVV10": 0.97, "optB88-vdW": 1.26, "RPBE": 1.54}}, "top_above_the_free_molecule_eV": {"covered": {"rev-vdW-DF2": -3.06, "r²SCAN+rVV10": -3.13, "optB88-vdW": -3.21, "RPBE": -1.04, "range": "2.17 eV, 83% of their mean size (0.15 eV without RPBE)", "signs": "agree"}, "clean": {"rev-vdW-DF2": -2.23, "r²SCAN+rVV10": -2.48, "optB88-vdW": -2.25, "RPBE": 0.56}}, "rise_of_the_top_from_the_clean_face_eV": {"rev-vdW-DF2": -0.84, "r²SCAN+rVV10": -0.64, "optB88-vdW": -0.97, "RPBE": -1.6, "range": "0.96 eV, 95% of their mean size (0.33 eV without RPBE)", "signs": "agree"}, "rates": {"about": "By transition-state theory, at kT/h over the highest in free energy of the top and the two sides, with no tunnelling, diffusion or count of equivalent paths. Where two fragments meet, a constant is per site, and is to be multiplied by both coverages. The adsorbate's atoms vibrate harmonically on a rigid slab, with imaginary modes and those under 50 cm⁻¹ raised to that, which understates the entropy of what is loosely bound. They leave out the layer's own vibrations and the entropy of its arrangements. The products apart have no energy here, so no rise to them is counted.", "°C": [200, 300, 400], "forward": {"rev-vdW-DF2_zero_point_change_to_the_top_eV": -0.19, "rev-vdW-DF2_prefactor_over_the_top_at_300_°C_per_s": "1.3e+13", "log10_rate_constant_per_s": {"rev-vdW-DF2": [-3.4, -0.5, 1.6], "r²SCAN+rVV10": [-4.1, -1.0, 1.1], "optB88-vdW": [-3.9, -0.9, 1.3], "RPBE": [-3.1, -0.2, 1.9], "range": [1.0, 0.8, 0.8], "range_without_RPBE": [0.7, 0.5, 0.5]}}, "from_the_gas": {"about": "Of an ideal gas that is trapped at every collision, and then either leaves or takes this step, on 15 sites a nm².", "collisions_per_site_and_s_at_10_Pa": [5300.0, 4800.0, 4500.0], "log10_chance_per_collision": {"rev-vdW-DF2": [0.0, 0.0, 0.0], "r²SCAN+rVV10": [0.0, 0.0, 0.0], "optB88-vdW": [0.0, 0.0, 0.0], "RPBE": [0.0, 0.0, -0.1], "range": [0.0, 0.0, 0.1], "range_without_RPBE": [0.0, 0.0, 0.0]}}}, "in_rev-vdW-DF2": {"apart": {"Ni(Me-amd)2*": "Ni to 4 Al; N to 2 Al; N to 1 Al"}, "along_the_path": {"before": {"eV_against_the_top_on_the_structures_mesh": -1.74, "parting_C2–H4_Å": 1.1, "bonded": "Ni to 4 Al; N to 2 Al; N to 1 Al"}, "top": {"eV_against_the_top_on_the_structures_mesh": 0.0, "parting_C2–H4_Å": 1.7, "bonded": "Ni to 4 Al; C to 1 Al; H to 2 Al; N to 2 Al; N to 1 Al"}, "after": {"eV_against_the_top_on_the_structures_mesh": -0.94, "parting_C2–H4_Å": 2.6, "bonded": "Ni to 4 Al; C to 1 Al; H to 2 Al; N to 1 Al (×2)"}}, "at_the_top": {"bonds_to_the_slab_Å": {"Ni1–Al(l)": [2.32, 2.36, 2.42, 2.62], "C2–Al(l)": [2.18], "H4–Al(l)": [1.75, 2.0], "N6–Al(l)": [2.0, 2.37], "N27–Al(l)": [1.91]}, "own_bonds_Å": {"C2–N6": 1.43, "N6–C7": 1.37, "C7–C8": 1.5, "Ni1–N12": 1.96, "C7–N12": 1.31, "N12–C13": 1.46, "Ni1–N21": 2.0, "C17–N21": 1.46, "N21–C22": 1.32, "C22–C23": 1.51, "C22–N27": 1.36, "N27–C28": 1.46}, "bader_charge_e": -3.45, "bader_charges_e": {"Ni1": -1.14, "C2": 0.01, "N6": -1.41, "C7": 0.99, "C8": 0.01, "N12": -1.11, "C13": 0.34, "C17": 0.33, "N21": -1.13, "C22": 1.01, "C23": 0.01, "N27": -1.37, "C28": 0.33}, "work_function_eV": {"the_layer_alone": 4.48, "with_it": 3.37}, "wavenumbers_cm-1": "1050i 33 46 57 65 71 88 96 113 119 132 146 153 173 178 188 191 209 235 238 260 270 284 308 334 361 374 384 404 491 523 540 547 557 611 621 776 809 812 932 963 970 1000 1004 1028 1043 1068 1069 1090 1108 1111 1135 1141 1153 1158 1326 1340 1351 1365 1372 1380 1385 1392 1412 1417 1420 1425 1429 1440 1443 1448 1450 1455 1456 1528 1542 2888 2891 2904 2933 2938 2941 2946 2947 2953 2987 2993 3004 3008 3039 3045 3047 3075", "structure_Å": "Ni1 0.00 0.00 3.58; C2 -2.70 -3.45 3.38; H3 -2.07 -4.15 2.82; H4 -4.31 -3.71 2.88; H5 -3.00 -3.88 4.34; N6 -2.14 -2.13 3.44; C7 -2.37 -1.33 4.53; C8 -3.54 -1.62 5.44; H9 -4.32 -2.19 4.92; H10 -3.99 -0.69 5.79; H11 -3.22 -2.20 6.32; N12 -1.55 -0.33 4.73; C13 -1.83 0.62 5.81; H14 -2.78 1.15 5.64; H15 -1.04 1.37 5.84; H16 -1.88 0.12 6.79; C17 1.65 1.56 5.50; H18 2.70 1.85 5.36; H19 1.39 1.67 6.57; H20 1.04 2.27 4.93; N21 1.38 0.21 5.01; C22 2.04 -0.82 5.49; C23 3.00 -0.69 6.65; H24 2.74 -1.42 7.44; H25 2.99 0.31 7.09; H26 4.02 -0.93 6.32; N27 1.91 -2.03 4.90; C28 2.50 -3.21 5.53; H29 3.60 -3.15 5.60; H30 2.26 -4.09 4.92; H31 2.09 -3.38 6.53; Al(l) 1.49 -2.09 3.03; Al(l) -1.02 -1.38 1.96; Al(l) 1.40 0.45 1.78; Al(l) -1.16 1.60 2.20; Al(l) -3.80 -2.45 1.77; Al(l) -5.99 -4.14 1.88"}}, "notes": ["The two faces' tops are bound in unlike ways, so their difference includes a change of path."], "doubts": ["Some of these results are doubtful; see the notes after them."], "notes_on_the_results": {"doubts": ["Ni(Me-amd)2* moves an atom of the slab or the layer by 0.79 Å, so it doesn't simply lie on the face as that was cut.", "In rev-vdW-DF2 1 of 5 starts of Ni(Me-amd)2* didn't stay as they were. The lowest of those became Ni* + 2 Me-amd*, 0.92 eV below the given state, which may be short-lived.", "The top moves an atom of the slab or the layer by 0.83 Å, so it doesn't simply lie on the face as that was cut."]}, "run_times": ["a search for a fragment's layers with the learned potential PET-MAD (146 atoms): 3,855 s on 16 vCPUs (AMD EPYC).", "anneals by molecular dynamics, and relaxations with a learned potential, and not DFT (132 atoms): 59 s on one shared H100.", "relaxations with a learned potential, and not DFT (132 atoms): 1 s on one shared H100.", "rev-vdW-DF2 relaxation of a slab in our DFT code, 5 runs (132 atoms): 71 to 176 s each on 16 vCPUs (AMD EPYC, Intel Xeon).", "rev-vdW-DF2 single point on a slab in our DFT code, with a search for lower electronic states, 4 runs (132 to 163 atoms): 49 to 660 s each on 16 vCPUs (AMD EPYC).", "a search for a fragment's poses with the learned potential PET-MAD (163 atoms): 2,979 s on 16 vCPUs (AMD EPYC).", "a search for a step's saddles with the learned potential PET-MAD (163 atoms): 1,568 s on 16 vCPUs (AMD EPYC).", "rev-vdW-DF2 search for a saddle and its ends in our DFT code, with the learned potential PET-MAD choosing the steps (163 atoms): 4,064 s on 16 vCPUs (Intel Xeon).", "r²SCAN+rVV10 single point on a slab in our DFT code, with a search for lower electronic states, 2 runs (132 to 163 atoms): 450 to 943 s each on 16 vCPUs (Intel Xeon).", "optB88-vdW single point on a slab in our DFT code, with a search for lower electronic states, 2 runs (132 to 163 atoms): 89 to 141 s each on 16 vCPUs (AMD EPYC, Intel Xeon).", "RPBE single point on a slab in our DFT code, with a search for lower electronic states, 2 runs (132 to 163 atoms): 97 to 125 s each on 16 vCPUs (Intel Xeon).", "rev-vdW-DF2 force constants of an adsorbate by finite differences in our DFT code, 6 runs (163 atoms): 902 to 1,622 s each on 16 vCPUs (AMD EPYC, Intel Xeon)."]}